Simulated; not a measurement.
{"formula": "KMgSb", "space_group": "P4/nmm", "property": "relaxed structure and formation energy", "method": {"name": "r²SCAN+rVV10", "program": "dft", "known_error": "On compounds with a large volume per atom in our tests, it missed measured formation enthalpies by 0.06 eV per atom and volumes by 1.7% on average."}, "notes": ["A learned potential took the relaxation's first steps, and DFT finished it. No distortion of lower symmetry was looked for, except any that an order of spins or orbitals brings, so the crystal may be unstable against one.", "The values with spin–orbit coupling rest on a further run, with no atom moved. All the others leave it out.", "The hull is built from a list of measured and predicted phases of these elements, in the same method. Most of those were relaxed by a learned potential and then loosely by DFT, which in a few left the potential's cell as it was.", "The formation energy is relative to bcc K, hcp Mg and rhombohedral Sb.", "The gap in r²SCAN+rVV10 is typically 20 to 30% too narrow, by our tests.", "With spin–orbit coupling a gap in r²SCAN+rVV10 is usually too narrow, so it needn't be nearer the real one than the gap without."], "values": {"formation_energy_eV_per_atom": -0.742, "energy_above_hull_meV_per_atom": 0, "cohesive_energy_eV_per_atom": 2.59, "band_gap_eV": 1.73, "gap_is_direct": false, "least_direct_gap_eV": 1.74, "density_g_per_cm3": 3.27, "volume_Å3_per_atom": 31.37, "magnetic_order": "none", "formation_energy_with_spin_orbit_eV_per_atom": -0.741, "band_gap_with_spin_orbit_eV": 1.54, "least_direct_gap_with_spin_orbit_eV": 1.55, "dimensions_of_bonding": 3, "is_polar": false, "nearest_neighbours_Å": {"Mg–Sb": 2.91, "K–Sb": 3.61}, "neighbours": {"K": "5 Sb (4 at 3.61 and 1 at 3.65 Å), 4 Mg at 3.76 Å and 4 K at 4.16 Å", "Mg": "4 Sb at 2.91 Å, 4 Mg at 3.39 Å and 4 K at 3.76 Å", "Sb": "4 Mg at 2.91 Å and 5 K (4 at 3.61 and 1 at 3.65 Å)"}, "lowest_mixture_of_other_formulas": [{"formula": "K2Mg5Sb4", "space_group": "Cmcm", "share_of_atoms": 0.733, "formation_energy_eV_per_atom": -0.637, "structure_is_by_analogy": true}, {"formula": "K3Sb", "space_group": "P6_3/mmc", "share_of_atoms": 0.267, "formation_energy_eV_per_atom": -0.551, "structure_is_from": "the Materials Project"}], "energy_above_that_mixture_meV_per_atom": -128}, "measured": ["Measured at an unlisted temperature: a = 4.812 Å and c = 8.202 Å (Zeitschrift für Kristallographie 171, 23, 1985; COD 9008327). The relaxed volume is 0.9% smaller. In the measured cell, the relaxed fractional coordinates put every atom within 0.02 Å of its measured place.", "Measured: volume 31.65 Å³/atom (diffraction)."], "structure": {"origin_choice": 2, "cell": {"a": 4.795, "c": 8.186}, "sites": [["K", "2c", 0.25, 0.25, 0.3532], ["Mg", "2a", 0.75, 0.25, 0], ["Sb", "2c", 0.25, 0.25, 0.7985]], "relaxed_in": "r²SCAN+rVV10", "before_relaxation": {"source": "a measured one from the Crystallography Open Database", "space_group": "P4/nmm", "origin_choice": 2, "cell": {"a": 4.812, "c": 8.202}, "sites": [["K", "2c", 0.25, 0.25, 0.3544], ["Mg", "2a", 0.75, 0.25, 0], ["Sb", "2c", 0.25, 0.25, 0.7999]]}}, "notes_on_the_results": {"notes": ["Learned potentials relaxed some other structures of this formula and put them higher, and DFT didn't calculate them. The nearest is in space group P6_3/mmc, and is estimated to lie about 140 meV per atom higher.", "The relaxed crystal is itself among the listed phases, one from the Materials Project, and the Materials Project or the COD lists a sample in its space group.", "No moments survive from a start with parallel spins.", "The band gap is indirect, from Z to Γ. The least direct gap lies at Γ."]}, "run_times": {"relaxation_and_ground_state": ["r²SCAN+rVV10 single point, 3 runs (6 atoms): from 5 s (36 k-points) to 10 s (75 k-points, spin-polarised) on 4 vCPUs (AMD EPYC), summing to 21 s.", "r²SCAN+rVV10 relaxation (6 atoms, 75 k-points, 4 steps): 11 s on 4 vCPUs (AMD EPYC).", "r²SCAN+rVV10 single point with band energies, 2 runs (6 atoms, 75 k-points): 9 s (bands at 12 k-points) and 10 s (bands at 59 k-points) on 4 vCPUs (AMD EPYC).", "r²SCAN+rVV10+SOC single point with band energies (6 atoms, 36 k-points, bands at 12 k-points): 39 s on 4 vCPUs (AMD EPYC).", "r²SCAN+rVV10+SOC single point with band energies (6 atoms, 36 k-points, with a search for the band edges): 65 s on 16 vCPUs (AMD EPYC).", "Together these used 23 vCPU-minutes."]}}